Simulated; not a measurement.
{"formula": "TlNpSn2Cl8", "space_group": "P-1", "property": "band gap", "method": {"name": "HSE06, without phonons or spin–orbit coupling", "program": "dft", "known_error": "We have no test on such magnets, and in our tests on four magnetic dioxides of actinides HSE06 missed the measured gap by 0.3 eV on average."}, "notes": ["The least direct gap is taken within one spin.", "HSE06's band edges were sought on its k-mesh, at points where the ground state's bands lie at or near their edges, and where its own levels pointed to a narrower gap. So a place that symmetry doesn't fix is usually taken from those bands, and is only rough.", "Spin–orbit coupling, which is left out, splits a partly filled f shell, and may change this gap markedly.", "Coordinates of k are in the reciprocal axes of the conventional cell.", "The remaining notes are on the crystal's structure and ground state.", "A partly filled 5f shell has several states in r²SCAN, and a calculation can end in one that is up to 0.1 eV per atom above the lowest, with another gap and another ranking of the magnetic orders.", "The ground state's moments on neptunium are the spins alone, without the orbital moments that spin–orbit coupling brings. The real moments on neptunium, and their order, may be quite different, or they may vanish.", "r²SCAN puts the filled 5f levels of neptunium too high and the empty ones too low, so the real gap may be much wider than r²SCAN's, as it was by 1.5 to 2 eV in our tests of three dioxides.", "r²SCAN+rVV10 can choose the wrong magnetic order, or give one to a crystal that really has none."], "caution": "The crystal's structure or ground state is in some doubt; see the notes after the results.", "values": {"band_gap_eV": 3.27, "gap_type": "indirect", "valence_top_at": "zone-boundary point k = (0, 0.5, 0.5)", "conduction_bottom_at": "near k = (0.17, −0.33, 0.17)", "least_direct_gap_eV": 3.32, "least_direct_gap_at": "near k = (0.17, −0.33, 0.17)", "band_gap_with_spin_orbit_eV": null}, "structure": {"cell": {"a": 6, "b": 6.67, "c": 9.258, "alpha": 83.93, "beta": 85.42, "gamma": 90.21}, "sites": [["Tl", "1a", 0, 0, 0], ["Np", "1b", 0, 0, 0.5], ["Sn", "2i", 0.532, 0.5095, 0.2411], ["Cl", "2i", 0.2295, 0.8309, 0.2777], ["Cl", "2i", 0.2602, 0.3487, 0.4675], ["Cl", "2i", 0.273, 0.8716, 0.7161], ["Cl", "2i", 0.252, 0.3843, 0.0802]], "relaxed_in": "r²SCAN+rVV10", "starting_structure": "a calculated one from the Alexandria database"}, "ground_state": {"method": "r²SCAN+rVV10", "program": "dft", "energy_above_hull_meV_per_atom": 85, "band_gap_eV": 1.86, "band_gap_with_spin_orbit_eV": 1.62, "magnetic_order": "ferromagnetic", "kind_of_order_is_decided_in_this_method": false}, "notes_on_the_results": {"notes": ["Both edges belong to the majority spin.", "HSE06 with spin–orbit coupling isn't set up here for magnets. The change that the coupling makes in r²SCAN+rVV10 would leave a gap of 3.04 eV, but what it does to this partly filled shell there needn't hold in HSE06.", "The remaining notes are on the crystal's structure and ground state.", "The magnetic order is undecided, since the lowest states are too close to rank with confidence.", "The magnetic order is in doubt, since the runs that ranked the orders may have filled the orbitals differently."]}, "run_times": {"this_property": ["HSE06 single point with band energies, 2 runs (12 atoms, 18 k-points, bands at 8 k-points, spin-polarised): 6.3 to 18 min each on 16 vCPUs (Intel Xeon).", "PBEsol+U single point, 2 runs (12 atoms, 8 k-points, spin-polarised): 14 s to 1.9 min each on 4 vCPUs (Intel Xeon).", "PBEsol+U search for the lowest filling of the orbitals (12 atoms, 8 k-points, spin-polarised, light settings): 2.9 min on 4 vCPUs (Intel Xeon).", "Together these used 6.7 vCPU-hours."]}}